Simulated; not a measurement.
{"formula": "Hf9InAl2", "space_group": "P4/mmm", "property": "optical response and colour of a metal", "method": {"name": "r²SCAN", "program": "dft", "known_error": "In our tests on 21 metals, its reflectance near 633 nm missed the measured one by 4 percentage points in the median, but by 19 to 28 in copper, TiN and AuAl₂, and in an earlier test by 38 in VN."}, "notes": ["The spectrum is that of independent particles, without local fields or spin–orbit coupling. The free electrons' damping isn't calculated, but taken as 0.1 eV. The transitions between bands are smeared by 0.1 eV, and their lifetimes, which would smooth peaks and dips, are left out.", "A reflectance is a flat surface's at normal incidence, and the colour is that of its mirror reflection in daylight. They and ε are means over polarisations. The film is free-standing and has that mean ε, and the sunlight is AM1.5G. The sphere is far smaller than the wavelength, and a value for a range is a mean over photon energy. The dip is the lowest clear local minimum from 390 to 750 nm, and its place is only rough.", "The lowest plasmon is taken as the first energy at which ε₁ rises through zero with an ε₂ under 2, or under 5 if that zero is sharp. The strongest peak of energy loss can lie far higher. Over 8 eV ε₁ often grazes zero, so the plasmon can be many eV wide, and another zero could have counted. Its energy hasn't been tested against measurement."], "values": {"unscreened_plasma_energy_of_free_electrons_eV": 3.25, "least_unscreened_plasma_energy_over_polarisations_eV": 3.17, "polarisation_of_plasmon_and_onset": "none, as they are those of the mean ε", "lowest_plasmon_eV": 16.78, "interband_onset_eV": null, "reflectance_percent": {"450 nm": 55, "550 nm": 60, "633 nm": 60, "650 nm": 59}, "permittivity_at_633_nm": {"ε1": -0.83, "ε2": 30}, "dip_in_reflectance": {"wavelength_nm": 690, "reflectance_percent": 56}, "interband_ε2": {"0.5 eV": 60, "0.75 eV": 56, "1 eV": 53, "1.25 eV": 44, "1.5 eV": 31, "2 eV": 29, "3 eV": 15, "5 eV": 7.0}, "plasmonic_quality_−ε1/ε2_at_633_nm": 0.03, "colour_CIELAB": {"L*": 82, "a*": -1, "b*": 5, "C*": 5}, "sunlight_absorbed_by_an_opaque_piece_percent": 38, "daylight_through_a_10_nm_film_percent": 18, "width_of_hyperbolic_range_eV": 0.0, "absorption_of_a_small_sphere_in_water_um2_per_um3": {"400 to 700 nm": 14, "700 to 1350 nm": 4.2}, "mean_interband_ε2_from_800_to_2500_nm": 49}, "structure": {"cell": {"a": 4.352, "c": 13.059}, "sites": [["Hf", "1a", 0, 0, 0], ["Hf", "2e", 0, 0.5, 0.5], ["Hf", "2g", 0, 0, 0.3357], ["Hf", "4i", 0, 0.5, 0.1723], ["In", "1c", 0.5, 0.5, 0], ["Al", "2h", 0.5, 0.5, 0.3352]], "relaxed_in": "r²SCAN", "starting_structure": "a calculated one from the Alexandria database"}, "ground_state": {"method": "r²SCAN", "program": "dft", "energy_above_hull_meV_per_atom": 11, "magnetic_order": "none"}, "notes_on_the_results": {"notes": ["The free electrons' plasma energy is 3.25 eV (3.3 across c and 3.2 along c). The mean ε₁ first rises through zero at 0.45 eV, but with an ε₂ of 70 that is too damped to count as a plasmon. The lowest zero that is sharp, or has little loss, is the plasmon at 16.78 eV.", "Up to 8 eV, the mean ε₂ of the transitions between bands has a local peak of 8.8 at 7.5 eV. It is already over 1 at 0.3 eV, the lowest energy that is looked at, so no onset is given. A clear window, in which it stays under 1 just above the plasmon, is looked for only where the plasmon lies under 5 eV.", "At 633 nm, by axis, ε is −2.5 + 30i across c and 2.4 + 29i along c. Depending on the polarisation, it reflects 61% across c and 58% along c, a contrast of 3 points.", "The absorption of a small sphere of it in water has no strong, clear peak between 0.5 and 5 eV, but rises to 76 μm² per μm³ by 5 eV. The sphere's plasmon needs ε₁ near −3.5 and a small ε₂.", "From 1.92 eV to 2.02 eV, ε₁ is negative for one polarisation and positive for another. But to count as hyperbolic it has to be larger in size than ε₂ in both, and no such range is 0.05 eV wide. Within that stretch it comes nearest at 1.96 eV, where ε is −2.5 + 30i across c and 2.4 + 29i along c."]}, "run_times": {"this_property": ["r²SCAN single point with independent-particle optics (12 atoms, 256 k-points, 128-point k-mesh for the optics, 244 bands, k·p interpolation between the k-points): 4.4 min on 4 vCPUs (Intel Xeon)."]}}